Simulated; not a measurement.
{"formula": "HgVAsO6", "space_group": "P312", "property": "Bader charges", "method": {"name": "r²SCAN, with Bader's analysis of the density", "program": "our DFT code", "known_error": "In our tests on over 100 crystals, our DFT code's and VASP's mean charges of an element differed by 0.01 e in the median, and by about 0.3 e at most, in perchlorates, where our DFT code's match a calculation with all the electrons."}, "notes": ["A Bader charge is not an oxidation state: in a salt it's usually smaller, and in an alloy it also counts how the atoms share the space.", "Our own script averages the atoms' charges, and gives any maximum of the density on a bond between two like atoms of a non-metal or metalloid to those atoms.", "The values leave out spin–orbit coupling.", "The remaining notes are on the crystal's structure and ground state.", "The gap in r²SCAN is typically 20 to 30% too narrow, by our tests."], "structure": {"cell": {"a": 4.943, "c": 4.924}, "sites": [["Hg", "1a", 0, 0, 0], ["V", "1d", "1/3", "2/3", 0.5], ["As", "1f", "2/3", "1/3", 0.5], ["O", "6l", 0.3842, 0.0062, 0.7075]], "relaxed_in": "r²SCAN", "starting_structure": "a calculated one from the Alexandria database"}, "values": {"mean_charges_e": {"Hg": 1.28, "V": 2.37, "As": 2.89, "O": -1.09}, "mean_basin_volumes_Å3": {"Hg": 17.6, "V": 6.2, "As": 5.8, "O": 12.4}}, "ground_state": {"method": "r²SCAN", "program": "our DFT code", "energy_above_hull_meV_per_atom": 64, "magnetic_order": "none"}, "run_times": {"this_property": ["Our DFT code, r²SCAN single point with Bader charges (9 atoms, 8×8×8 k-mesh): 25 s on 4 vCPUs (Intel Xeon)."]}}